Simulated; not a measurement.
{"formula": "InBr2Cl", "space_group": "C2", "property": "spin–orbit splittings at the band edges", "method": {"name": "r²SCAN with spin–orbit coupling", "program": "dft", "known_error": "In our tests on 11 semiconductors with no atom heavier than tellurium, r²SCAN's split-off energies were typically 5% under the measured ones (in Carrier and Wei, arXiv:cond-mat/0403409), while its gaps are usually too narrow, and its spin splittings have had only one test against measurement (Sakano et al., arXiv:1205.3005)."}, "notes": ["The bands, and so the gap, were made self-consistent with spin–orbit coupling, with no atom moved.", "Coordinates of k are in the reciprocal axes of the conventional cell.", "The remaining notes are on the crystal's structure and ground state.", "The gap of a halide in r²SCAN+rVV10 is typically 25 to 35% too narrow, by our tests."], "structure": {"cell": {"a": 6.572, "b": 11.563, "c": 6.534, "beta": 108.16}, "sites": [["In", "2a", 0, 0, 0], ["In", "2a", 0, 0.3336, 0], ["Br", "4c", 0.232, 0.1653, 0.2519], ["Br", "4c", 0.2506, 0.3394, 0.748], ["Cl", "4c", 0.2466, 0.4878, 0.2276]], "relaxed_in": "r²SCAN+rVV10", "starting_structure": "a calculated one from the Open Quantum Materials Database"}, "values": {"r²SCAN_gap_without_the_coupling_eV": 3.25, "r²SCAN_gap_with_the_coupling_eV": 3.21, "valence_top_at": "near k = (0.11, 1, −0.11)", "conduction_bottom_at": "Γ", "valence_spin_splitting_meV": 18, "valence_spin_splitting_coefficient_α_eV_Å": 0.08, "conduction_spin_splitting_meV": 0, "conduction_spin_splitting_coefficient_α_eV_Å": 0.08}, "ground_state": {"method": "r²SCAN+rVV10", "program": "dft", "energy_above_hull_meV_per_atom": 3, "magnetic_order": "none"}, "notes_on_the_results": {"notes": ["Without the coupling, the valence edge at the zone-boundary point k = (0, 1, 0) has three levels within 342 meV. With it, the second pair of levels there lies 242 meV lower than the first, and the third 404 meV lower. The closest fit to one threefold level has a split-off energy of 187 meV. That doesn't count as a value, since levels so far apart may be unrelated, and fit by chance.", "Without the coupling, the conduction edge isn't a threefold level that lies clear of the other bands, so it gets no split-off energy.", "Spins at the valence edge: the band's two branches lie 18 meV apart. The edge lies 0.132 Å⁻¹ from the zone-boundary point k = (0, 1, 0), where time reversal makes them meet, and 5.2 meV higher than the band there. Near that point they part by 2αk, with a linear coefficient α of 0.08 eV Å roughly along [2 0 −3] and under 0.05 across it. The spins point towards the point or away from it, in a radial pattern, one way where k lies along [1 0 3] and the other way where it lies across that. Their component along any one axis makes up at most 68% of their squared length, with each direction of k weighted by its splitting squared. Rashba's pattern makes up 9% of the spins' squared length, with the same weights.", "Spins at the conduction edge: the band's two branches lie within 1 meV of each other. Near Γ they part by 2αk, with a linear coefficient α of 0.08 eV Å roughly along [1 0 0] and 0.05 across it. The spins mix Rashba's pattern with Dresselhaus's. Their component along any one axis makes up at most 59% of their squared length, with each direction of k weighted by its splitting squared. Rashba's pattern makes up 77% of the spins' squared length, with the same weights."]}, "run_times": {"this_property": ["r²SCAN single point, 2 runs (8 atoms): 10 s (36 k-points) and 31 s (192 k-points) on 4 vCPUs (Intel Xeon).", "r²SCAN single point with band energies, 2 runs (8 atoms, 36 k-points): 14 s (bands at 10 k-points) and 34 s (bands at 97 k-points) on 4 vCPUs (Intel Xeon).", "r²SCAN+SOC single point with band energies (8 atoms, 36 k-points, with a search for the band edges over many further k-points): 25 s on 16 vCPUs (Intel Xeon).", "Together these used 13 vCPU-minutes."]}}